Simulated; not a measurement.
{"formula": "Ba2CrH7", "space_group": "C2/c", "property": "electric field gradients and quadrupole couplings", "method": {"name": "r²SCAN", "program": "dft", "known_error": "In our tests on 74 crystals, none a known magnet or with a U, 83 quadrupole couplings lay typically 10% from the measured ones, but small ones can be far off, and in four salts with nearly degenerate d orbitals Fe's Mössbauer splittings were mostly 1.6 to 3 times too large."}, "notes": ["The gradients are for atoms at rest. Vzz is the tensor's principal value of largest size. A coupling is the size of eQVzz/h, for the isotope's tabulated quadrupole moment Q (Stone, IAEA, INDC(NDS)-0833, 2021). A site's number counts its element's sites in the structure's order.", "The gradients are those of the magnetic state, whose order, uneven filling of the orbitals or slight distortion can give a site a gradient or an asymmetry that the structure's symmetry forbids. Where it makes a site's atoms differ, the largest is given. An NQR line leaves out the hyperfine field of that order, which would split it.", "Our tests had no ²H.", "The remaining notes are on the crystal's structure and ground state.", "r²SCAN can choose the wrong magnetic order, or give one to a crystal that really has none."], "caution": "The crystal's structure or ground state is in some doubt; see the notes after the results.", "structure": {"cell": {"a": 14.396, "b": 10.292, "c": 8.572, "beta": 114.04}, "sites": [["Ba", "8f", 0.0945, 0.1663, 0.025], ["Ba", "8f", 0.1435, 0.4279, 0.475], ["Cr", "8f", 0.1738, 0.1466, 0.7002], ["H", "8f", 0.0551, 0.399, 0.1266], ["H", "8f", 0.0825, 0.0476, 0.718], ["H", "8f", 0.1029, 0.151, 0.4809], ["H", "8f", 0.1024, 0.2788, 0.7216], ["H", "8f", 0.2375, 0.0088, 0.6866], ["H", "8f", 0.2368, 0.2548, 0.3259], ["H", "8f", 0.2459, 0.1447, 0.9166]], "relaxed_in": "r²SCAN", "starting_structure": "a guess, made by putting other elements into another crystal's structure, and relaxing or resizing it with learned potentials"}, "values": {"sites": {"Ba1": {"Vzz_1e21_V_per_m2": 5.76, "asymmetry": 0.7, "Vzz_axis": "towards a neighbouring H", "isotope": "137Ba", "quadrupole_coupling_size_MHz": 32.9, "highest_NQR_line_MHz": 17.7}, "Ba2": {"Vzz_1e21_V_per_m2": 7.37, "asymmetry": 0.23, "Vzz_axis": "at 19° to the line to its nearest atom, an H", "isotope": "137Ba", "quadrupole_coupling_size_MHz": 42.0, "highest_NQR_line_MHz": 21.2}, "Cr": {"Vzz_1e21_V_per_m2": 1.26, "asymmetry": 0.14, "isotope": "53Cr", "quadrupole_coupling_size_MHz": 4.57, "highest_NQR_line_MHz": 2.29}, "H1": {"Vzz_1e21_V_per_m2": -0.041, "asymmetry": 0.79, "isotope": "2H", "quadrupole_coupling_size_MHz": 0.0028, "highest_NQR_line_MHz": 0.0027}, "H2": {"Vzz_1e21_V_per_m2": 0.62, "asymmetry": 0.19, "isotope": "2H", "quadrupole_coupling_size_MHz": 0.043, "highest_NQR_line_MHz": 0.034}, "H3": {"Vzz_1e21_V_per_m2": 0.62, "asymmetry": 0.06, "isotope": "2H", "quadrupole_coupling_size_MHz": 0.043, "highest_NQR_line_MHz": 0.033}, "H4": {"Vzz_1e21_V_per_m2": 0.57, "asymmetry": 0.24, "isotope": "2H", "quadrupole_coupling_size_MHz": 0.039, "highest_NQR_line_MHz": 0.032}, "H5": {"Vzz_1e21_V_per_m2": 0.64, "asymmetry": 0.11, "isotope": "2H", "quadrupole_coupling_size_MHz": 0.044, "highest_NQR_line_MHz": 0.034}, "H6": {"Vzz_1e21_V_per_m2": 0.63, "asymmetry": 0.12, "isotope": "2H", "quadrupole_coupling_size_MHz": 0.044, "highest_NQR_line_MHz": 0.034}, "H7": {"Vzz_1e21_V_per_m2": 0.65, "asymmetry": 0.15, "isotope": "2H", "quadrupole_coupling_size_MHz": 0.045, "highest_NQR_line_MHz": 0.036}}}, "ground_state": {"method": "r²SCAN", "program": "dft", "energy_above_hull_meV_per_atom": 0, "magnetic_order": "antiferromagnetic"}, "notes_on_the_results": {"notes": ["The remaining notes are on the crystal's structure and ground state.", "Without a U, the gap in r²SCAN of a compound with moments on an open d shell can be several times too narrow."]}, "run_times": {"this_property": ["r²SCAN single point with electric field gradients (80 atoms, 40 k-points, spin-polarised): 1.9 min on 16 vCPUs (Intel Xeon)."]}}